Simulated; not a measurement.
{"formula": "Ca2Al3Si4", "space_group": "Cmc2_1", "property": "surface energy and work function", "of": {"face": "(0 1 0)", "termination": "Al, with 2 Si at 0.83 Å beneath it as cut"}, "method": {"name": "r²SCAN on a slab", "program": "dft", "known_error": "In our r²SCAN tests, work functions were 0.2 eV too low on average and up to 0.7 (37 faces of 16 crystals), and five elements' mean surface energies within 21% of measurement; compounds' are untested."}, "notes": ["The surface stress is rough: in our test on one face of a metal, it went from 0.8 to 1.9 N/m with the mesh and the thickness.", "The cut parts a slightly buckled plane of atoms, and a face that ends in the whole plane can have very different values.", "The slab is bare and stoichiometric. A learned potential (PET-OMat) chose its cut and starting positions, from which r²SCAN relaxed it. A reconstruction may have been missed, and no other thickness was tried."], "values": {"surface_energy_J_per_m2": 0.81, "work_function_eV": 3.9, "tensile_surface_stress_averaged_over_directions_N_per_m": 0.2, "outer_atoms_move_out_from_slab_middle_A": {"Al": -0.26}}, "structure": {"cell": {"a": 5.743, "b": 14.795, "c": 7.904}, "sites": [["Ca", "4a", 0, 0.1386, 0], ["Ca", "4a", 0, 0.352, 0.1853], ["Al", "4a", 0, 0.0701, 0.592], ["Al", "4a", 0, 0.2556, 0.5592], ["Al", "4a", 0, 0.4462, 0.5367], ["Si", "8b", 0.2155, 0.3119, 0.8295], ["Si", "8b", 0.2327, 0.0244, 0.3105]], "relaxed_in": "r²SCAN", "starting_structure": "a measured one from the Crystallography Open Database", "slab": {"atoms": 36, "thickness_A": 14.8, "surface_cell": {"a": 5.74, "b": 7.9, "gamma": 90.0}}}, "ground_state": {"method": "r²SCAN", "program": "dft", "energy_above_hull_meV_per_atom": 194, "magnetic_order": "none"}, "notes_on_the_results": {"notes": ["The cut breaks 17.6 Ca–Si (3.14 to 3.15 Å), 8.8 Al–Si (2.64 Å), 8.8 Ca–Al (3.43 Å), 4.4 Al–Al (2.76 Å) and 4.4 Ca–Ca (3.48 Å) bonds per nm², for the two new faces together.", "Another cut of this face gives 0.76 J/m²."]}, "run_times": {"this_property": ["The learned potential PET-OMat, first guess at the structure, which DFT may not use (18 atoms): 10 s on 4 vCPUs (AMD EPYC).", "The learned potential PET-OMat, screening and relaxations of candidate slabs, 3 runs (at most 112 atoms): from 2.0 min (1 face) to 6.2 min (13 faces) on 16 vCPUs (AMD EPYC), summing to 11 min.", "r²SCAN relaxation in a fixed cell, 6 runs (cell with vacuum): from 26 s (36 atoms, 35 k-points, 7 steps) to 3.2 min (90 atoms, 12 k-points, 7 steps) on 16 vCPUs (AMD EPYC), summing to 9.8 min.", "r²SCAN single point, 10 runs: from 28 s (18 atoms, 900 k-points) to 2.6 min (90 atoms, 24 k-points, cell with vacuum) on 16 vCPUs (AMD EPYC), summing to 13 min.", "Together these used 9.0 vCPU-hours.", "These runs were for 6 cuts of its faces together."]}}